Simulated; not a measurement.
{"formula": "ScMn6Sn2Ge4", "space_group": "P6/mmm", "property": "orbital make-up of the electronic states", "method": {"name": "r²SCAN, with Löwdin's projections of the states", "program": "our DFT code", "known_error": "In our tests on 61 crystals, our DFT code and VASP agreed within 0.05 eV on a centre and 1 point on a share nine times in ten, but another choice of orbitals often changes a share by 10 to 60% of itself, and typically moves a centre by 0.1 eV, or by 0.3 for an early metal's d and 0.7 for a metal's p."}, "notes": ["Our DFT code projects the states on free atoms' orbitals, made orthogonal by Löwdin's method, and our own script averages over energy, so counts and shares are approximate.", "A shell's centre is the mean energy of the middle 80% of its filled states, over all its element's atoms, and its marks are the means around their 10% and 90% points. Its count includes its share of the bonds, so a formally empty shell has one too.", "Energies are from the Fermi level, and states are counted down to −12 eV, or −17 for Sc 3d, Sn 5s, Sn 5p, Ge 4s and Ge 4p. A shell may have gaps between its marks, so its centre is a mean and needn't be a level. Weight in a distant band can pull a mark far out, and the centre too.", "Densities of states are of both spins, and are converged to about 5%, except beside narrow peaks and in dips. Those at the Fermi level are averaged over about 0.1 eV, so beside a steep edge they take in its tail.", "The rest of the states lies in shells that aren't named, such as most elements' outer s, or in no orbital, as between the atoms. Most metals' empty p shells aren't projected on, so their neighbours' counts and shares take in part of that weight.", "The d shell of Sc is wide enough to take in part of the neighbours' states, so its weight in the filled states and at the Fermi level can be too high.", "These states are calculated without spin–orbit coupling, which would split Sn 5p.", "The remaining notes are on the crystal's structure and ground state.", "r²SCAN puts grey tin, the reference for Sn, about 0.1 eV per atom too far below white tin, the metal (against the real difference in Mehl et al., arXiv:2010.07168). So a metal's formation energy can be about 0.1 eV too high for each Sn atom, as our fit to measured intermetallics also finds, with a wide scatter. That changes its energy above the hull only where elemental Sn is a competing phase.", "r²SCAN can give a metal moments that are too large, or that the real one lacks, and can choose the wrong order."], "values": {"filled_shells": {"Sc 3d": {"electrons_per_atom": 2.0, "centre_eV": -2.08, "lower_mark_eV": -6.7, "upper_mark_eV": -0.4}, "Mn 3d": {"electrons_per_atom": 5.9, "centre_eV": -2.11, "lower_mark_eV": -4.2, "upper_mark_eV": -0.7}, "Sn 5s": {"electrons_per_atom": 1.4, "centre_eV": -7.84, "lower_mark_eV": -10.6, "upper_mark_eV": -3.4}, "Sn 5p": {"electrons_per_atom": 2.9, "centre_eV": -3.33, "lower_mark_eV": -7.7, "upper_mark_eV": -0.9}, "Ge 4s": {"electrons_per_atom": 1.5, "centre_eV": -9.01, "lower_mark_eV": -11.2, "upper_mark_eV": -4.4}, "Ge 4p": {"electrons_per_atom": 3.0, "centre_eV": -3.64, "lower_mark_eV": -7.3, "upper_mark_eV": -1.1}}, "states_at_the_fermi_level_per_eV_per_atom": 0.33, "mean_states_per_eV_per_atom_in_ranges_from_the_fermi_level": {"−1.5 to 0 eV": 0.86, "−0.3 to 0 eV": 0.4, "0 to 0.3 eV": 0.39, "0 to 1.5 eV": 0.52}, "shares_at_the_fermi_level_percent": {"Mn 3d": 66, "Ge 4p": 14, "Sc 3d": 10, "Sn 5p": 4, "Ge 4s": 1, "Sn 5s": 1, "the rest": 5}, "states_at_the_fermi_level_per_eV_per_atom_of_its_element": {"Sc 3d": 0.42, "Mn 3d": 0.46, "Sn 5s": 0.012, "Sn 5p": 0.094, "Ge 4s": 0.01, "Ge 4p": 0.15}}, "structure": {"cell": {"a": 5.246, "c": 8.299}, "sites": [["Sc", "1a", 0, 0, 0], ["Mn", "6i", 0.5, 0, 0.2458], ["Sn", "2e", 0, 0, 0.3345], ["Ge", "2c", "1/3", "2/3", 0], ["Ge", "2d", "1/3", "2/3", 0.5]], "relaxed_in": "r²SCAN", "starting_structure": "a calculated one from the Open Quantum Materials Database"}, "ground_state": {"method": "r²SCAN", "program": "our DFT code", "energy_above_hull_meV_per_atom": 63, "magnetic_order": "antiferromagnetic"}, "notes_on_the_results": {"notes": ["Within 1.5 eV of the Fermi level the density of states, per eV and atom and averaged over about 0.1 eV, is highest (1.35) at −0.90 eV. Within 1.5 eV of the Fermi level it is lowest (0.33) at the Fermi level."]}, "run_times": {"this_property": ["Our DFT code, r²SCAN single point with density of states (26 atoms, 192 k-points, 900-point k-mesh for the density of states, spin-polarised): 2.0 min on 16 vCPUs (AMD EPYC)."]}}